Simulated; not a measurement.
{"formula": "Ba2V2Te2O11", "space_group": "P2_1/m", "property": "the paramagnet's gap, local moments and mass enhancement, from its d electrons' repulsion", "method": {"name": "DFT+DMFT, starting from the crystal as relaxed in r²SCAN", "program": "w2dynamics 1.1.5; Quantum ESPRESSO 7.5; TRIQS 4.0.2", "settings": {"double_counting": "following", "kelvin": 600, "anion_u": true}, "run_in": "r²SCAN+DMFT at 600 K", "by_quantity": ["band gap: r²SCAN+DMFT at 600 K, paramagnetic"], "in_general": "Dynamical mean-field theory solves open d shells' density–density repulsion by quantum Monte Carlo, without magnetic order, spin–orbit coupling or correlations between atoms. It starts from DFT, with a fixed U lowering anions' p levels. U is from linear response (±0.5 eV), and J 70% of the atom's. Gaps are mostly within 1 eV of measurement (Fe₂O₃'s is nearly doubled), γ within about threefold. Some Mott insulators stay metallic. Its bands are r²SCAN's, or PBEsol's if that loop fails, lets a d count run away or loses a high spin. In our tests its gaps on r²SCAN's and PBEsol's bands differed by up to about 0.8 eV, either way. On r²SCAN's its γ was lower in 9 of 10 metals, typically by 15%, and so further below measurement in 8. On r²SCAN's bands over a third of the high-spin oxides of Mn, Fe and Co didn't settle, and so got no values. On PBEsol's, the fluoride MnF₂'s gap is 2 to 4 eV too narrow. Quantum ESPRESSO gives the bands and U. TRIQS gives the orbitals and lattice sums, and w2dynamics the Monte Carlo, which TRIQS repeats. Our own scripts run the loop, fit the self-energy, and derive gaps, masses and γ.", "caveats": ["A broad band may give none, though it holds many states. The gap is found from a self-energy that is continued from imaginary frequencies, so gaps that differ by under about 0.4 eV may differ only by noise.", "Hund's coupling, the double counting and the use of a U on anions were chosen here to suit measured gaps, masses and heat capacities, perhaps including this crystal's."]}, "structure": {"cell": {"a": 7.525, "b": 7.684, "c": 9.629, "beta": 93.81}, "sites": [["Ba", "2e", 0.1313, 0.25, 0.3556], ["Ba", "2e", 0.8662, 0.25, 0.9275], ["V", "2e", 0.3887, 0.25, 0.0754], ["V", "2e", 0.6854, 0.25, 0.5131], ["Te", "4f", 0.289, 0.0359, 0.7382], ["O", "2e", 0.1959, 0.25, 0.6464], ["O", "2e", 0.3385, 0.25, 0.8896], ["O", "2e", 0.4846, 0.25, 0.4346], ["O", "2e", 0.6145, 0.25, 0.1175], ["O", "2e", 0.6787, 0.25, 0.6832], ["O", "4f", 0.082, 0.5195, 0.8195], ["O", "4f", 0.1949, 0.5676, 0.5507], ["O", "4f", 0.2957, 0.0751, 0.1422]], "relaxed_in": "r²SCAN", "starting_structure": "a measured one from the Crystallography Open Database"}, "values": {"paramagnet's_state_by_DMFT_(insulator_semimetal_bad_metal_damped_metal_or_Fermi_liquid)": "insulator", "paramagnet's_gap_by_DMFT_in_eV": 3.7, "magnetic_ions'_share_of_the_states_at_the_poorer_edge_of_the_gap_by_DMFT_taken_as_0_if_there_is_no_gap_or_a_wide_band_sets_it_in_%": 0, "mass_enhancement_by_DMFT": null, "electronic_heat_capacity_coefficient_γ_by_DMFT_per_formula_unit_in_mJ/(mol_K²)": null, "paramagnet's_largest_lasting_local_moment_along_one_axis_by_DMFT_in_μB": 0.1, "largest_instantaneous_local_moment_along_one_axis_by_DMFT_in_μB": 1.47}, "notes_on_the_results": {"notes": ["DFT+DMFT of the paramagnet at 600 K, by w2dynamics and TRIQS on Quantum ESPRESSO's r²SCAN bands without spin (with a GGA's pseudopotentials). A fixed U, from linear response in other compounds, acts on the p shells: 8 eV on O and 2 eV on Te. The d shells have U from linear response in PBEsol and J at 70% of the free atom's: 5.2 and 0.64 eV for V1; 5.3 and 0.64 eV for V2.", "The paramagnet is an insulator, with a gap of 3.7 eV, where the bands have a gap of 3.6 eV. In their nearest 0.5 eV, the main bodies of states are 2% V1 d and 1% V2 d on the filled side and 18% V1 d and 55% V2 d on the empty one.", "V1's d shell holds 2.62 electrons with its share of the bonds (2.82 in the bands), and that number fluctuates by ±1.04. Electrons in each orbital, lowest level first (x lies along a, and z at right angles to a and b): e (dxz) 0.46; e 0.48; t₂ (dz²) 0.52; t₂ (dx²−y²) 0.57; t₂ 0.58.", "V1's moment is 1.47 μB at any instant, as a root mean square along one axis, and 0.00 μB of that lasts rather than being screened. Its d states peak at about −4.6, +2.4, +3.4 and +4.2 eV from the middle of the gap.", "V2's d shell holds 2.62 electrons with its share of the bonds (2.82 in the bands), and that number fluctuates by ±1.04. Electrons in each orbital, lowest level first: e 0.43; e 0.51; t₂ 0.53; t₂ 0.56; t₂ 0.60.", "V2's moment is 1.47 μB at any instant, as a root mean square along one axis, and 0.07 μB of that lasts rather than being screened. Its d states peak at about −5.0, +2.0 and +3.8 eV from the middle of the gap. Peaks that lie over 1 eV away are rough, and may merge. A broad band may give none, though it holds many states. The gap is found from a self-energy that is continued from imaginary frequencies, so gaps that differ by under about 0.4 eV may differ only by noise."]}, "run_times": {"this_calculation": ["Quantum ESPRESSO, DFPT@PBEsol linear-response Hubbard U with its ground state, 2 runs (34 atoms, coarse k- and q-meshes): 9.2 min (1 perturbed atom) and 16 min (2 perturbed atoms) on 16 vCPUs (AMD EPYC)."]}}